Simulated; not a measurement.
{"formula": "NiPt3Cu4", "space_group": "Immm", "property": "magnetic ground state among collinear orders", "method": {"name": "r²SCAN", "program": "dft", "known_error": "On metals of V to Ni other than oxides and halides in our tests, it told rightly whether a magnet has a net moment or is an antiferromagnet in 82 of 96, made strong magnets' net moments 14% too large on average, and gave moments to 13 of 22 that have no magnetic order. Its competing phases and elements may have used any of our builds. Put on one zero, their energies agreed within 0.13 meV per atom in nine of ten, but about one magnetic run in fifty ended in another state."}, "notes": ["The moments are spins alone, and a site's is that within a sphere whose radius is about 0.4 of its atom's shortest bond.", "The values with spin–orbit coupling rest on a further run, with no atom moved and the spins started along c. All the others leave it out.", "Plain r²SCAN's moments in the antiferromagnetic metals that we tested were about right where the measured ones are large, but 1 to 2 μB too high where those are about 2 μB or less. Plain r²SCAN also gives moments, small or large, to many metals that have no magnetic order."], "caution": "Some of these results are doubtful; see the notes after them.", "values": {"magnetic_order": "antiferromagnetic", "kind_of_order_is_decided_in_this_method": false, "net_moment_μB_per_formula_unit": 0.0, "site_moments_μB": {"Ni": [0.99, -0.99]}, "with_spin_orbit": {"sizes_of_spin_moments_μB": {"Ni": 0.94}}, "without_it_on_the_same_k_points": {"sizes_of_spin_moments_μB": {"Ni": 1.01}}, "list_of_orders": [{"order": "spins opposed in none of the Ni–Ni pairs at 3.63 Å, none at 3.82 Å and half at 7.92 Å", "energy_meV_per_magnetic_atom": -2.0}, {"order": "spins opposed in none of the Ni–Ni pairs at 3.63 Å, none at 3.82 Å and all at 7.92 Å", "energy_meV_per_magnetic_atom": -1.4}, {"order": "parallel spins", "energy_meV_per_magnetic_atom": 0}, {"order": "the ground state's order (spins opposed in all of the Ni–Ni pairs at 3.63 Å, none at 3.82 Å and half at 7.92 Å)", "energy_meV_per_magnetic_atom": 0.1}]}, "structure": {"cell": {"a": 3.638, "b": 3.802, "c": 14.971}, "sites": [["Ni", "2a", 0, 0, 0], ["Pt", "2c", 0.5, 0.5, 0], ["Pt", "4j", 0.5, 0, 0.1291], ["Cu", "4i", 0, 0, 0.2508], ["Cu", "4j", 0.5, 0, 0.37]], "relaxed_in": "r²SCAN", "starting_structure": "a calculated one from the Alexandria database"}, "ground_state": {"method": "r²SCAN", "program": "dft", "energy_above_hull_meV_per_atom": 31}, "notes_on_the_results": {"notes": ["By their coarse meshes of k-points, the list's energies can be several meV off.", "The magnetic order is undecided, since the lowest states are too close to rank with confidence. One of them has a net moment of 1.3 μB per formula unit, and the values are for another. Spins are opposed in all of the Ni–Ni pairs at 3.64 Å and in none at 3.80 Å. The spins form alternating (101) layers, 3.5 Å apart.", "This is the lowest state found from ten collinear starts. The list's distances and energies, per Ni, are from rougher runs with fewer k-points, on the structure relaxed from parallel spins. With the two compared states relaxed and with the full k-points, this state lies 2.2 meV per Ni below parallel spins. The order that is lowest in the list has no final run to set against this one, so the pattern of the opposed spins is in doubt. The list leaves out further states, from +7.9 up.", "In its magnetic order, a distortion shifts atoms by up to 0.01 Å, which is averaged out in the structure that is given."]}}